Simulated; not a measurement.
{"material": "amorphous Ge₃₁Te₃₇Se₃₂", "family": "selector and phase-change alloys", "design": {"base": "Se", "second": "Ge", "second_percent": 31, "third": "Te", "third_percent": 37, "fourth": null, "fourth_percent": 0}, "nominal_atomic_percent": {"Ge": 31.0, "Se": 32.0, "Te": 37.0}, "method": "One cell of this glass, which learned potentials quenched from the melt and DFT then relaxed. One cell's values scatter about the glass's. The melts were cooled under a load, which was chosen to bring six trial glasses near their measured densities. So fast a quench leaves more disorder than a real glass has, and the composition may really crystallise or unmix. VASP then calculated the cells in r²SCAN+rVV10 at one k-point, without spin. A learned potential proposes how the ions follow a strain or a field, and directions in which it slides are pinned. That can leave one cell's modulus a fifth too high. The moduli are Voigt's averages, an upper bound. Neighbours are counted within 0.4 Å of the sum of their covalent radii but not across four-membered rings, and their means are over the atoms. The mean bond length averages each kind of bond's median. The formation energy is from the elements' crystals and molecules, with no correction. The electrons' responses are plain r²SCAN's. The spectrum is of independent electrons on a finer mesh, with the empty bands raised by HSE06's shift. Tauc's line is fitted where α is 100,000 to 400,000 per cm. The index is at 1550 nm, from that spectrum alone. The index leaves out the defects' absorption, below the Tauc gap or under 0.25 eV in r²SCAN. A nearly gapless cell's index can be a fifth from the others'.", "check_against_measurements": {"summary": "Against measurements on chalcogenide films and glasses, this method's mean error, and its root-mean-square error in a change, were: density 3% low and 4% (32 cases, and 1 with no value); Young's modulus 14% low and 20% (32 cases); index 7% high and 11% (18 cases); dielectric constant κ 4% high and 24% (8 cases, and 2 with no value); Tauc gap 22% low and 29% (27 cases). Over amorphous materials of all sorts, they were 1% high and 2% for 50 bond lengths, and 1% high and 13% for 53 coordination numbers. Between like materials the Tauc gap did no better than predicting no change. There were too few cases to judge dielectric constant κ. No formation energy or thermal conductivity was compared.", "properties": {"density": {"bar": "met", "least_change_taken_as_resolved": "10%"}, "Young's modulus": {"bar": "missed, with an error in a change of 20%, against a bar of 13% and 44% for predicting no change", "least_change_taken_as_resolved": "22%"}, "refractive index": {"bar": "missed, with an error in a change of 11%, against a bar of 3.5% and 22% for predicting no change", "least_change_taken_as_resolved": "13%"}, "mean bond length": {"bar": "missed, with an error in a change of 2.7% among films, against a bar of 2% and 22% for predicting no change", "least_change_taken_as_resolved": "4%"}, "mean coordination number": {"bar": "missed, with an error in a change of 13% (15% among films), against a bar of 10% and 69% for predicting no change", "least_change_taken_as_resolved": "17%"}}, "failed": {"Tauc gap, between like materials": "an error in a change of 29%, against a bar of 9% and 24% for predicting no change"}}, "atoms_in_the_cell": {"Ge": 31, "Se": 32, "Te": 37}, "density_g_per_cm3": 4.853, "youngs_modulus_gpa": 17.384, "mean_coordination": 2.62, "mean_bond_length_angstrom": 2.522, "formation_energy_ev_per_atom": -0.061, "static_dielectric_constant": 14.736, "refractive_index": 3.321, "tauc_gap_ev": 0.789, "bulk_modulus_gpa": 14.307, "shear_modulus_gpa": 6.699, "electronic_dielectric_constant": 9.658, "hse06_gap_between_levels_at_gamma_ev": 1.15, "failures": [], "structure_from_the_learned_potential": {"cubic_cell_side_angstrom": 14.754, "positions_angstrom": {"Ge": [[6.574, 10.474, 8.352], [12.795, 11.009, 11.74], [4.513, 7.675, 8.822], [5.347, 3.771, 11.156], [10.474, 7.769, 4.272], [3.577, 13.275, 13.853], [2.463, 6.424, 0.992], [0.633, 13.255, 5.468], [6.377, 14.024, 1.899], [1.647, 1.903, 4.538], [5.308, 14.031, 8.015], [12.937, 2.836, 13.972], [2.462, 7.744, 4.235], [9.911, 14.122, 3.622], [6.402, 7.54, 10.37], [3.911, 1.076, 11.029], [4.961, 1.524, 14.574], [13.313, 14.682, 11.627], [6.743, 12.237, 5.211], [10.547, 5.457, 1.157], [11.661, 2.801, 8.424], [6.44, 1.113, 5.273], [12.946, 7.459, 10.179], [11.111, 9.19, 1.123], [3.781, 6.695, 12.269], [11.198, 6.898, 7.76], [13.771, 14.314, 3.893], [3.083, 5.555, 5.354], [9.968, 11.934, 12.665], [12.839, 3.579, 10.466], [13.27, 6.301, 3.019]], "Se": [[10.631, 5.461, 3.58], [5.98, 13.769, 14.207], [6.715, 11.86, 2.854], [9.523, 7.959, 6.454], [6.206, 1.565, 11.536], [14.299, 5.483, 10.355], [11.384, 3.567, 12.324], [10.731, 10.953, 10.594], [3.344, 3.13, 9.972], [4.631, 13.014, 5.949], [2.754, 6.7, 10.084], [5.546, 8.266, 12.459], [0.593, 0.873, 2.633], [4.502, 4.618, 13.214], [10.659, 6.725, 10.094], [5.833, 1.528, 7.623], [1.906, 7.345, 13.563], [1.972, 0.3, 6.283], [7.179, 10.092, 6.061], [12.725, 8.431, 4.223], [12.025, 11.654, 13.883], [13.082, 8.366, 8.008], [12.332, 6.947, 0.642], [13.86, 8.857, 11.874], [9.111, 8.796, 2.698], [4.253, 10.043, 8.688], [14.444, 12.626, 11.11], [2.347, 12.665, 0.998], [0.983, 7.772, 2.294], [8.038, 9.011, 9.554], [13.175, 12.756, 2.214], [2.795, 0.774, 13.212]], "Te": [[1.764, 3.907, 1.132], [14.342, 12.031, 7.494], [4.167, 0.542, 2.287], [5.181, 6.471, 6.624], [3.229, 11.343, 12.213], [10.986, 14.679, 10.384], [0.037, 1.791, 10.51], [11.867, 4.662, 6.629], [8.395, 3.035, 5.103], [13.305, 0.274, 14.169], [11.484, 3.04, 1.338], [7.262, 12.8, 9.251], [8.324, 6.003, 14.651], [2.146, 10.275, 14.604], [7.001, 3.804, 1.223], [8.548, 0.714, 1.867], [8.065, 10.547, 13.724], [11.716, 1.116, 4.367], [11.798, 12.826, 6.906], [7.966, 4.35, 7.628], [1.957, 11.426, 4.08], [12.998, 0.511, 7.978], [8.598, 13.998, 5.917], [1.312, 9.365, 5.889], [9.843, 8.451, 13.535], [7.511, 5.185, 10.594], [0.232, 4.389, 13.617], [14.58, 3.644, 5.109], [6.843, 4.959, 3.706], [3.253, 13.737, 9.661], [9.195, 2.223, 8.938], [4.981, 6.957, 1.549], [10.971, 11.792, 3.049], [3.883, 3.295, 4.07], [9.342, 14.423, 12.62], [4.491, 9.039, 3.27], [1.217, 5.005, 7.061]]}}, "structure_relaxed_by_dft": {"cubic_cell_side_angstrom": 14.814, "positions_angstrom": {"Ge": [[6.593, 10.474, 8.225], [12.753, 11.012, 11.835], [4.608, 7.595, 8.822], [5.063, 3.978, 10.444], [10.623, 7.806, 4.37], [3.647, 13.399, 13.87], [2.455, 6.408, 0.881], [0.741, 13.401, 5.51], [6.46, 14.225, 1.888], [1.611, 2.001, 4.441], [5.303, 14.135, 8.06], [13.025, 2.79, 14.059], [2.468, 7.789, 4.24], [9.993, 14.152, 3.701], [6.483, 7.544, 10.422], [3.697, 1.137, 10.992], [4.863, 1.673, 14.575], [13.089, 14.666, 11.667], [6.779, 12.326, 5.214], [10.676, 5.5, 1.261], [11.709, 2.881, 8.592], [6.615, 1.13, 5.309], [13.132, 7.498, 10.311], [11.214, 9.247, 1.219], [3.69, 6.711, 12.214], [11.362, 6.997, 7.884], [13.861, 14.328, 3.948], [3.024, 5.605, 5.38], [9.838, 11.916, 12.687], [12.887, 3.715, 10.591], [13.402, 6.283, 3.041]], "Se": [[10.735, 5.483, 3.695], [6.078, 14.012, 14.269], [6.749, 12.038, 2.838], [9.701, 8.076, 6.554], [5.928, 1.736, 11.37], [14.484, 5.507, 10.449], [11.483, 3.72, 12.495], [10.689, 10.861, 10.685], [2.75, 2.884, 9.821], [4.666, 13.067, 5.999], [2.703, 6.822, 9.999], [5.446, 8.318, 12.423], [0.548, 0.849, 2.602], [4.381, 4.59, 12.83], [10.868, 6.739, 10.219], [5.917, 1.552, 7.636], [1.834, 7.385, 13.565], [2.02, 0.473, 6.233], [7.252, 10.136, 5.934], [12.891, 8.418, 4.277], [11.908, 11.748, 13.938], [13.261, 8.455, 8.147], [12.42, 6.997, 0.642], [13.921, 8.927, 12.059], [9.219, 8.816, 2.81], [4.292, 9.936, 8.458], [14.367, 12.646, 11.224], [2.427, 12.723, 0.931], [0.992, 7.715, 2.282], [8.043, 9.071, 9.509], [13.196, 12.762, 2.285], [2.698, 0.733, 13.255]], "Te": [[1.959, 3.821, 1.058], [14.691, 12.382, 7.748], [4.215, 0.613, 2.274], [5.18, 6.146, 6.737], [3.218, 11.499, 12.203], [10.873, 14.51, 10.224], [14.69, 1.689, 10.606], [11.877, 4.712, 6.765], [8.47, 3.133, 5.34], [12.906, 0.188, 14.216], [11.766, 3.151, 1.473], [7.236, 12.779, 9.216], [8.433, 6.018, 0.025], [2.319, 10.308, 14.658], [7.034, 3.737, 1.173], [8.709, 0.729, 1.913], [8.01, 10.485, 13.821], [11.803, 1.029, 4.55], [12.097, 12.626, 7.018], [8.139, 4.66, 8.209], [2.025, 11.563, 4.043], [13.106, 0.613, 8.094], [8.672, 14.005, 5.986], [1.284, 9.506, 5.799], [9.917, 8.481, 13.745], [7.8, 5.396, 10.956], [0.534, 3.88, 13.508], [14.556, 3.692, 5.038], [6.961, 4.823, 3.727], [3.267, 13.703, 9.715], [9.227, 2.281, 9.15], [4.953, 6.866, 1.556], [11.032, 11.799, 3.215], [3.842, 3.416, 4.05], [9.131, 14.374, 12.393], [4.495, 9.026, 3.198], [1.137, 4.968, 7.039]]}}, "run_times": ["melt and quench on a learned NEP in LAMMPS, and an anneal on PET-MAD-S 1.6, 6 runs (100 atoms): 683 to 1,074 s each on 4 vCPUs (AMD EPYC, Intel Xeon).", "r²SCAN+rVV10 relaxation in VASP, 6 runs (100 atoms): 460 to 1,414 s each on 16 vCPUs (AMD EPYC, Intel Xeon).", "r²SCAN response to a field in VASP, with no result, 2 runs: 70 to 4,857 s each on 16 vCPUs (AMD EPYC, Intel Xeon).", "r²SCAN+rVV10 elastic constants in VASP, 6 runs (100 atoms): 889 to 1,497 s each on 16 vCPUs (AMD EPYC, Intel Xeon).", "HSE06 levels in VASP, 4 runs (100 atoms): 151 to 220 s each on 16 vCPUs (AMD EPYC, Intel Xeon).", "r²SCAN optical spectrum in VASP, 4 runs (100 atoms): 332 to 620 s each on 16 vCPUs (AMD EPYC, Intel Xeon).", "r²SCAN response to a field in VASP, 2 runs (100 atoms): 1,264 to 1,466 s each on 16 vCPUs (Intel Xeon).", "r²SCAN+rVV10 force constants in VASP, 2 runs (100 atoms): 561 to 608 s each on 16 vCPUs (AMD EPYC, Intel Xeon)."]}